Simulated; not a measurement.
{"formula": "DyAl3Cl12", "space_group": "P3_112", "property": "second-order optical susceptibility", "method": {"name": "r²SCAN perturbation theory to third order, for the electrons at low frequency with the ions held, on the structure from r²SCAN+rVV10", "program": "Our DFT code, with our own scripts for the figures over directions", "known_error": "In our tests on 17 crystals with gaps over 1.5 eV in r²SCAN, a main entry was typically 15% from the one measured with infrared light and at worst 3 times it, in NaNO₂, and small entries were far rougher."}, "notes": ["The response has local fields but no excitons, and keeps r²SCAN's own gap, which is about 4.7 eV on its k-mesh, though a mesh can miss the band edges.", "d is half of χ⁽²⁾, in Voigt's notation with x along a and z along c. Symmetry, and Kleinman's at low frequency, gives the entries that aren't listed, and all change sign in the inverted crystal.", "A powder's d is Kurtz and Perry's root mean square over orientations, which ignores phase matching. The largest d is a size, without its sign.", "Miller's ratio is the powder's d over the cube of the mean linear susceptibility.", "A direction in square brackets is a lattice vector's.", "The tests that give the known error had no compound of Dy.", "The remaining notes are on the crystal's structure and ground state.", "Dy is calculated as trivalent, with its 4f electrons held in the core, so their moment and levels are left out. Its PAW file is pslibrary's, regenerated with an added f projector that was set by agreement with VASP.", "The gap in r²SCAN+rVV10 is usually too narrow, but the 4f levels that are left out, above all Pr's and Tb's, can really lie inside a wide gap, and make the real one narrower still."], "structure": {"cell": {"a": 10.331, "c": 15.305}, "sites": [["Dy", "3a", 0.1689, 0.8311, "1/3"], ["Al", "3b", 0.9286, 0.0714, "5/6"], ["Al", "6c", 0.0305, 0.4434, 0.2653], ["Cl", "6c", 0.0092, 0.1754, 0.5147], ["Cl", "6c", 0.0208, 0.4775, 0.6087], ["Cl", "6c", 0.1589, 0.3401, 0.2846], ["Cl", "6c", 0.1616, 0.5028, 0.8041], ["Cl", "6c", 0.2796, 0.1297, 0.3849], ["Cl", "6c", 0.5007, 0.1808, 0.8753]], "relaxed_in": "r²SCAN+rVV10", "starting_structure": "a measured one from the Crystallography Open Database"}, "values": {"powder_d_pm_per_V": 0.11, "largest_d_with_pump_and_harmonic_polarised_alike_pm_per_V": 0.16, "light_polarised_for_that_d": "along [1 −1 0]", "d_pm_per_V": {"d22": -0.16}, "refractive_indices_for_light_polarised": {"across c": 1.584, "along c": 1.567}, "miller_ratio_pm_per_V": 0.034}, "ground_state": {"method": "r²SCAN+rVV10", "program": "our DFT code", "energy_above_hull_meV_per_atom": 39, "magnetic_order_without_4f_moments": "none"}, "notes_on_the_results": {"notes": ["The remaining notes are on the crystal's structure and ground state.", "Its volume ends 5% smaller than in the measured structure from which it began. The calculation leaves out thermal and zero-point expansion."]}, "run_times": {"this_property": ["Our DFT code, r²SCAN DFPT Raman tensors and χ⁽²⁾ with their ground state (48 atoms, 4 k-points, 32-point k-mesh for the field's response in a reduced basis): 39 min on 32 vCPUs (AMD EPYC)."]}}